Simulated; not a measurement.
{"molecule": "Al(CF3)Cl", "what": "The cross section and rate for the ionisation of chloro(trifluoromethyl)aluminium by electrons, with its polarisability, in the gas", "formula": "CAlClF3", "ligands": {"CF3": "trifluoromethyl"}, "about": "Each species is calculated as one molecule in vacuum, in its lowest form found. Molecules are chosen to fill series, and some have never been made.", "series": ["The ions of M(CF3)Cl, in the gas", "The ions of AlClX, in the gas", "The ions of Al(CF3)X, in the gas", "The ions of Al(CF3)₂₋ₙClₙ, in the gas", "The ions of Al(CF3)Clₙ, in the gas"], "method": {"structure": "The lowest form found of the neutral, a doublet, from starts that the learned potential OrbMol-v2 proposed. It was relaxed in ωB97X-D3(BJ), in PySCF.", "cross_section": "The binary-encounter-Bethe (BEB) model of Kim and Rudd (Phys. Rev. A 50, 3954), a formula with no fitted constant, on the binding and kinetic energies of Hartree–Fock orbitals from PySCF 2.15.1. Those are in def2-TZVP. The level with the largest share (96%) of the orbital that ωB97X-D3(BJ)'s ion lacks is moved to ωB97M-V's vertical ionisation energy, as is any that lies above that, and the others keep Hartree–Fock's energies, which are often too deep. The rates depend strongly on those levels, so they're rougher than the peak. It's the total over all the ions that a collision gives, but leaves out excitation followed by autoionisation. Orbitals of like energies are listed together. Atoms beyond Ne have that basis uncontracted, and SBKJC core potentials, after Huo and Kim (Chem. Phys. Lett. 319, 576). Ionisation from those cores is left out.", "on_G₀W₀'s_levels": "The same sum, on ωB97X-D3(BJ)'s orbitals in that basis, with their binding energies from PySCF's G₀W₀ (density-fitted, by analytic continuation), and with no level moved. Each estimates a band of the photoelectron spectrum, without spin–orbit coupling, though beyond about 20 eV a real band often breaks up into satellites. Levels that DFT puts deeper than 40 eV only keep DFT's energies, and are marked so. A level's make-up is Löwdin's, in the free atoms' orbitals. Each spin has levels of its own, which only roughly stand for the ion's multiplets.", "dipole_and_polarisability": "ωB97M-V without its VV10 term, in PySCF, with all electrons in x2c-TZVPPall and diffuse functions. The polarisability is the electronic part alone, from the dipole in small static fields."}, "checks_against_measurements": ["On 13 measured peak cross sections of main-group molecules (etchants, CO2 and halides of Si, Ga, Ge and Sn), BEB on Hartree–Fock's levels is off by a mean of 1.54 Å² (20.6%), and it misses the limits that were set beforehand (20% in values, 50% in their differences, and 85% of those with the right sign). Its mean signed error is -9.8%, and its largest is 3.71 Å². Its differences between related molecules are 38% off, and 10 of the 11 that are clearly not zero have the right sign. On those 13, BEB on G₀W₀'s levels is off by 22.7%, and misses the limits too. On 7 more (alcohols, oxides of nitrogen and C2H2), which are too few to judge, the two are off by 12.5% and 20.6%, or 16.1% and 19.5% with a rough value for SiMe4.", "The rates, and the cross sections away from the peak, aren't checked.", "On 240 measured photoelectron bands up to 20 eV, of 50 small closed-shell molecules with no metal (matched in order), G₀W₀ is off by a mean of 0.24 eV (1.6%) and at most 1.0 eV, which passes the limit of 3% that was set beforehand. On 58 measured first bands of closed shells, many with heavy atoms, G₀W₀ is off by a mean of 0.15 eV (1.3%) and at most 0.5 eV, which passes the limit of 3% that was set beforehand. Radicals' aren't checked.", "On 16 measured polarisabilities (of hydrides, halides, three metallocenes and OsO4), ωB97M-V is off by a mean of 0.31 Å³ (3.6%), which passes the limit of 6% that was set beforehand, as do its trends. It had no case like this one, so this counts as unchecked."], "vertical_ionisation_energy_eV": {"ωB97M-V": 8.79, "PBE0-D3(BJ)": 8.92, "r²SCAN-D4": 8.86, "B2GP-PLYP-D3(BJ)": 8.9, "CCSD(T)": 8.9}, "Hartree–Fock_orbitals_[binding_eV,kinetic_eV,electrons]": [[9.7, 19.0, 1, "moved to the ionisation energy"], [12.7, 42.3, 1], [13.2, 21.9, 2], [13.2, 28.7, 2], [13.8, 44.1, 1], [15.5, 26.3, 1], [16.1, 26.7, 1], [17.4, 94.1, 2], [17.8, 90.7, 4], [19.0, 84.7, 4], [21.8, 64.2, 2], [21.8, 74.4, 4], [25.9, 78.1, 2], [29.8, 14.2, 2], [44.0, 105.5, 4], [46.5, 92.0, 2], [312.2, 436.5, 2], [716.4, 1013.4, 6]], "BEB_cross_section_Å²": {"10 eV": 0.148, "12 eV": 0.388, "15 eV": 1.05, "20 eV": 2.71, "30 eV": 5.69, "50 eV": 8.58, "70 eV": 9.51, "100 eV": 9.64, "200 eV": 8.17, "500 eV": 5.09, "1000 eV": 3.17}, "its_peak": {"eV": 88, "Å²": 9.68}, "BEB_rate_coefficient_for_Maxwellian_electrons_m³_per_s": {"kT = 2 eV": {"value": 2.2e-16, "with_the_methods'_highest_and_lowest_ionisation_energies": [2.1e-16, 2.2e-16]}, "kT = 3 eV": {"value": 1.6e-15, "with_the_methods'_highest_and_lowest_ionisation_energies": [1.6e-15, 1.6e-15]}, "kT = 5 eV": {"value": 1e-14, "with_the_methods'_highest_and_lowest_ionisation_energies": [1e-14, 1e-14]}, "kT = 10 eV": {"value": 5.7e-14, "with_the_methods'_highest_and_lowest_ionisation_energies": [5.7e-14, 5.7e-14]}}, "on_G₀W₀'s_levels": {"G₀W₀_levels_[binding_eV,kinetic_eV,electrons,make-up]": [[9.2, 22.6, 1, "35% Al 3s, 33% Al 3p"], [11.9, 52.3, 1, "34% F 2p, 24% Cl 3p"], [12.4, 44.9, 1, "39% Cl 3p, 26% F 2p"], [12.6, 22.2, 2, "93% Cl 3p"], [12.6, 25.9, 1, "85% Cl 3p"], [12.8, 32.3, 1, "72% Cl 3p"], [14.7, 28.8, 1, "66% Cl 3p"], [15.1, 35.4, 1, "52% Cl 3p, 24% F 2p"], [15.1, 96.2, 2, "100% F 2p"], [15.6, 85.6, 2, "90% F 2p"], [15.6, 91.1, 2, "98% F 2p"], [16.7, 85.1, 4, "99% F 2p"], [19.3, 55.4, 2, "56% F 2p, 31% C 2p"], [19.8, 77.2, 4, "76% F 2p"], [23.2, 81.9, 2, "56% F 2p, 20% C 2s"], [25.4, 14.3, 2, "85% Cl 3s"], [37.8, 106.0, 4, "83% F 2s"], [40.3, 90.4, 2, "69% F 2s"], [285.7, 435.9, 2, "100% C 1s", "DFT's"], [674.6, 1012.8, 6, "100% F 1s", "DFT's"]], "BEB_cross_section_Å²": {"10 eV": 0.0743, "12 eV": 0.277, "15 eV": 1.12, "20 eV": 3.22, "30 eV": 6.69, "50 eV": 9.88, "70 eV": 10.9, "100 eV": 10.9, "200 eV": 9.21, "500 eV": 5.71, "1000 eV": 3.55}, "its_peak": {"eV": 86, "Å²": 11.0}, "BEB_rate_coefficient_for_Maxwellian_electrons_m³_per_s": {"kT = 2 eV": 2e-16, "kT = 3 eV": 1.7e-15, "kT = 5 eV": 1.2e-14, "kT = 10 eV": 6.7e-14}, "agreement": "Its first level, at 9.24 eV, is 5% above ωB97M-V's vertical ionisation energy. Its peak is 14% above that on Hartree–Fock's levels, and its rate at kT = 3 eV is 4% above theirs."}, "in_ωB97M-V": {"dipole_moment_D": 2.49, "mean_polarisability_Å³": 9.39}, "atoms_in_ωB97X-D3(BJ)_Å": "Al 0.000 0.000 0.000; F -0.386 0.471 -2.780; C -0.339 1.194 -1.634; F -1.499 1.890 -1.570; F 0.650 2.109 -1.792; Cl 1.693 -1.212 -0.221", "run_times": ["ωB97X-D3(BJ) relaxations of a neutral species, with its vibrations, and its single points in four functionals and with spin–orbit coupling, and its ions at that structure, its Hartree–Fock orbitals and its dipole in small fields, in PySCF (6 atoms): 408 s on 4 vCPUs (Intel Xeon).", "ωB97X-D3(BJ) single points of a neutral and its cation, with the neutral's Hartree–Fock orbitals and G0W0 levels, in PySCF (6 atoms): 107 s on 4 vCPUs (Intel Xeon)."]}